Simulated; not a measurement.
{"formula": "Cu2HgSnTeSe3", "space_group": "Cm", "property": "effective masses", "method": {"name": "HSE06 with spin–orbit coupling and without phonons, as the bare bands' conductivity masses, averaged over each edge's carriers at 300 K", "program": "dft"}, "notes": ["Coordinates of k are in the reciprocal axes of the conventional cell.", "The remaining notes are on the crystal's structure and ground state.", "r²SCAN+rVV10 puts Cu's and Ag's filled d levels too high, so such a compound's gap is typically 0.6 to 1.1 eV too narrow, and can close."], "caution": "Some of these results are doubtful; see the notes after them.", "structure": {"cell": {"a": 8.397, "b": 8.381, "c": 7.146, "beta": 125.48}, "sites": [["Cu", "4b", 0, 0.2364, 0], ["Hg", "2a", 0.4911, 0, 0.4811], ["Sn", "2a", 0.9775, 0, 0.482], ["Te", "2a", 0.381, 0, 0.7807], ["Se", "2a", 0.8841, 0, 0.7686], ["Se", "4b", 0.3507, 0.2574, 0.2053]], "relaxed_in": "r²SCAN+rVV10", "starting_structure": "a calculated one from the Open Quantum Materials Database"}, "values": {"electron_mass_mₑ": 0.056, "electron_mass_in_the_lightest_direction_mₑ": 0.054, "electron_mass_in_the_heaviest_direction_mₑ": 0.06, "electron_density_of_states_mass_mₑ": 0.045, "effective_density_of_conduction_states_at_300_K_per_cm3": 2.4e+17, "hole_mass_mₑ": 0.53, "hole_mass_in_the_lightest_direction_mₑ": 0.33, "hole_mass_in_the_heaviest_direction_mₑ": 1.2, "hole_density_of_states_mass_mₑ": 0.48, "effective_density_of_valence_states_at_300_K_per_cm3": 8.3e+18}, "ground_state": {"method": "r²SCAN+rVV10", "program": "dft", "energy_above_hull_meV_per_atom": 30, "magnetic_order": "none"}, "notes_on_the_results": {"notes": ["Electrons at 300 K, from the DFT code's levels in HSE06, with spin–orbit coupling. The sums are on a k-mesh of 199,680 points, which is filled where there are carriers. HSE06's levels were found at 197 distinct points, and give a gap of 0.20 eV. The electrons lie in one valley at Γ. Another minimum is 0.23 eV further from the gap, in one valley at the zone-boundary point k = (0, 1, 0).", "Over all their valleys, the conductivity mass is 0.054 mₑ normal to the ab plane, 0.056 along b and 0.060 along a, with a harmonic mean of 0.056. The density-of-states mass is 0.045 mₑ, and so the complexity factor is 0.7, which is that mass over the conductivity mass's harmonic mean in all three directions, both unrounded, to the power 3/2. Among the calculated states within 0.1 eV of the edge, the next band lies at least 2.31 eV higher at the same wavevector.", "By our limits, HSE06 was made self-consistent on a thinned k-mesh here. In our tests such a mesh left light masses up to 7% off where the direct gap was under 0.8 eV.", "The least direct gap is only 0.20 eV. Light masses often go nearly as that gap, and then share HSE06's error in it. Their mean at 300 K can be well above the mass at the edge itself.", "Holes at 300 K, from the DFT code's levels in HSE06, with spin–orbit coupling. The sums are on a k-mesh of 32,256 points, which is filled where there are carriers. HSE06's levels were found at 712 distinct points, and give a gap of 0.20 eV. The holes lie in one valley at Γ.", "Over all their valleys, the conductivity mass is 0.33 mₑ along b, 0.56 at 8° from the normal to the ab plane and 1.19 at 8° from a, with a harmonic mean of 0.53. The density-of-states mass is 0.48 mₑ, and so the complexity factor is 0.9, which is that mass over the conductivity mass's harmonic mean in all three directions, both unrounded, to the power 3/2. Among the calculated states within 0.1 eV of the edge, the next band lies at least 0.04 eV lower at the same wavevector.", "The least direct gap is only 0.21 eV. Light masses often go nearly as that gap, and then share HSE06's error in it. Their mean at 300 K can be well above the mass at the edge itself.", "These values aren't quite converged: between two k-meshes the masses differ by up to 6%, and the complexity factors by up to 8%."], "on_the_method": {"known_error": "We have no test on so narrow a gap, and in our tests on 15 crystals without moments and with gaps over 1 eV, HSE06's electron masses were typically 10% from the measured ones, while holes' are less sure."}}, "run_times": {"this_property": ["HSE06 single point with band energies, 3 runs (8 atoms, 75 k-points): from 1.9 min to 2.4 min (both of those: bands at 5 k-points) on 16 vCPUs (AMD EPYC), summing to 6.5 min.", "HSE06 single point (8 atoms, 75 k-points): 87 s on 16 vCPUs (AMD EPYC).", "r²SCAN single point with band energies, 2 runs (8 atoms, 32 k-points, bands at 94 k-points): 25 to 29 s each on 4 vCPUs (AMD EPYC).", "HSE06+SOC single point with band energies, 106 runs (8 atoms, 32 k-points): from 5.9 min (bands at 1 k-point) to 15 min (bands at 9 k-points) on 16 vCPUs, summing to 21 h.", "Together these used 333 vCPU-hours."]}}